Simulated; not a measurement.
{"formula": "Ni9Al2As", "space_group": "P4/mmm", "property": "magnetic ground state among collinear orders", "method": {"name": "r²SCAN", "program": "dft", "known_error": "On metals of V to Ni other than oxides and halides in our tests, it told rightly whether a magnet has a net moment or is an antiferromagnet in 82 of 96, made strong magnets' net moments 14% too large on average, and gave moments to 13 of 22 that have no magnetic order. Its competing phases and elements may have used any of our builds. Put on one zero, their energies agreed within 0.13 meV per atom in nine of ten, but about one magnetic run in fifty ended in another state."}, "notes": ["The moments are spins alone, and a site's is that within a sphere whose radius is about 0.4 of its atom's shortest bond.", "A label such as Ni2 counts that element's sites, in the structure's order.", "Plain r²SCAN's moments in the antiferromagnetic metals that we tested were about right where the measured ones are large, but 1 to 2 μB too high where those are about 2 μB or less. Plain r²SCAN also gives moments, small or large, to many metals that have no magnetic order."], "caution": "Some of these results are doubtful; see the notes after them.", "values": {"magnetic_order": "antiferromagnetic", "kind_of_order_is_decided_in_this_method": false, "net_moment_μB_per_formula_unit": 0.0, "site_moments_μB": {"Ni2": [0.35, -0.35], "Ni3": [0.34, -0.34], "Ni4": [0.26, -0.26]}, "list_of_orders": [{"order": "the ground state's order (spins opposed in none of the Ni3–Ni3 pairs at 3.56 Å and all of the Ni4–Ni4 pairs at 3.57 Å)", "energy_meV_per_magnetic_atom": -2.9}, {"order": "parallel spins", "energy_meV_per_magnetic_atom": 0}, {"order": "spins opposed in all of the Ni3–Ni3 pairs at 3.56 Å and all of the Ni4–Ni4 pairs at 3.57 Å (0.3 μB on only 3/4 of the Ni)", "energy_meV_per_magnetic_atom": 7.4}]}, "structure": {"cell": {"a": 3.523, "c": 10.645}, "sites": [["Ni", "1a", 0, 0, 0], ["Ni", "2e", 0, 0.5, 0.5], ["Ni", "2g", 0, 0, 0.333], ["Ni", "4i", 0, 0.5, 0.1676], ["Al", "2h", 0.5, 0.5, 0.3363], ["As", "1c", 0.5, 0.5, 0]], "relaxed_in": "r²SCAN", "starting_structure": "a calculated one from the Alexandria database"}, "ground_state": {"method": "r²SCAN", "program": "dft", "energy_above_hull_meV_per_atom": 17}, "notes_on_the_results": {"notes": ["By their coarse meshes of k-points, the list's energies can be several meV off.", "The magnetic order is undecided, since the lowest states are too close to rank with confidence. One of them has a net moment of 1.6 μB per formula unit, and the values are for another. Spins are parallel out to 3.54 Å, and opposed in all of the Ni4–Ni4 pairs at 3.57 Å and in none of the Ni3–Ni4 pairs at 4.31 Å. DFT often gives a metal weak moments that the real one lacks, so this one's may not be real.", "This is the lowest state found from 23 collinear starts. The list's distances and energies, per magnetic atom, are from rougher runs with fewer k-points, on the structure relaxed from parallel spins. With the full k-points, and relaxed only where that promised a gain, this state lies 2.7 meV per magnetic atom below parallel spins. Relaxing this order promised next to no gain, so its structure is the one to which the parallel start relaxed. The list leaves out the state without moments, which lies at +10.9. The atoms that count as magnetic here are 8/9 of the Ni."]}}